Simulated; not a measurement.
{"formula": "Ni2SbSe2", "space_group": "P6_3/mmc", "property": "optical response and colour of a metal", "method": {"name": "r²SCAN+rVV10", "program": "dft", "known_error": "In our tests on 21 metals, its reflectance near 633 nm missed the measured one by 4 percentage points in the median, but by 19 to 28 in copper, TiN and AuAl₂, and in an earlier test by 38 in VN."}, "notes": ["The spectrum is that of independent particles, without local fields or spin–orbit coupling. The free electrons' damping isn't calculated, but taken as 0.1 eV. The transitions between bands are smeared by 0.1 eV, and their lifetimes, which would smooth peaks and dips, are left out.", "A reflectance is a flat surface's at normal incidence, and the colour is that of its mirror reflection in daylight. They and ε are means over polarisations. The film is free-standing and has that mean ε, and the sunlight is AM1.5G. The sphere is far smaller than the wavelength, and a value for a range is a mean over photon energy. The dip is the lowest clear local minimum from 390 to 750 nm, and its place is only rough.", "Local fields would change ε most for light polarised perpendicular to its layers.", "The lowest plasmon is taken as the first energy at which ε₁ rises through zero with an ε₂ under 2, or under 5 if that zero is sharp. The strongest peak of energy loss can lie far higher."], "values": {"unscreened_plasma_energy_of_free_electrons_eV": 3.26, "least_unscreened_plasma_energy_over_polarisations_eV": 2.34, "polarisation_of_plasmon_and_onset": "across c", "lowest_plasmon_eV": 7.43, "interband_onset_eV": null, "reflectance_percent": {"450 nm": 54, "550 nm": 48, "633 nm": 51, "650 nm": 50}, "permittivity_at_633_nm": {"ε1": 3.3, "ε2": 20}, "dip_in_reflectance": {"wavelength_nm": 720, "reflectance_percent": 46}, "interband_ε2": {"0.5 eV": 43, "0.75 eV": 34, "1 eV": 22, "1.25 eV": 32, "1.5 eV": 22, "2 eV": 19, "3 eV": 14, "5 eV": 8.9}, "colour_CIELAB": {"L*": 76, "a*": 0, "b*": -5, "C*": 5}, "sunlight_absorbed_by_an_opaque_piece_percent": 46, "daylight_through_a_10_nm_film_percent": 24, "width_of_hyperbolic_range_eV": 0.0, "absorption_of_a_small_sphere_in_water_um2_per_um3": {"400 to 700 nm": 14, "700 to 1350 nm": 5.9}, "mean_interband_ε2_from_800_to_2500_nm": 30}, "structure": {"cell": {"a": 3.734, "c": 14.951}, "sites": [["Ni", "4e", 0, 0, 0.1591], ["Sb", "2c", "1/3", "2/3", 0.25], ["Se", "4f", "1/3", "2/3", 0.5884]], "relaxed_in": "r²SCAN+rVV10", "starting_structure": "a calculated one from the Alexandria database"}, "ground_state": {"method": "r²SCAN+rVV10", "program": "dft", "energy_above_hull_meV_per_atom": 29, "magnetic_order": "none"}, "notes_on_the_results": {"notes": ["The free electrons' plasma energy is 3.26 eV (3.6 across c and 2.3 along c). The plasmon is given for light polarised across c, where the crystal conducts best. That polarisation's ε₁ first rises through zero at 0.97 eV, but with an ε₂ of 19 that is too damped to count as a plasmon. The lowest zero that is sharp, or has little loss, is the plasmon at 7.43 eV. By axis, the lowest plasmons are: 7.43 eV (a zero at 0.97 eV is too damped) across c and 7.37 eV (a zero at 0.30 eV is too damped) along c.", "Up to 8 eV, the mean ε₂ of the transitions between bands has local peaks of 35 at 1.3 eV and 8.9 at 5.0 eV. For light polarised across c, the ε₂ of the transitions between bands is already over 1 at 0.3 eV, the lowest energy that is looked at, so no onset is given. A clear window, in which it stays under 1 just above the plasmon, is looked for only where the plasmon lies under 5 eV.", "At 633 nm, by axis, ε is 3.7 + 24i across c and 2.6 + 13i along c. Depending on the polarisation, it reflects 54% across c and 43% along c, a contrast of 11 points.", "Between 0.5 and 5 eV, a small sphere of it in water absorbs with its most prominent peak at 4.26 eV, where its cross-section for each volume is 73 μm² per μm³ and ε is −1.7 + 5.3i for the polarisation that absorbs most. The sphere's plasmon needs ε₁ near −3.5 and a small ε₂.", "From 4.93 eV to 5.64 eV, ε₁ is negative for one polarisation and positive for another, and that is the widest of several such stretches. But to count as hyperbolic it has to be larger in size than ε₂ in both, and no such range is 0.05 eV wide. Within that stretch it comes nearest at 5.05 eV, where ε is 1.6 + 7.7i across c and −2.5 + 11i along c."]}, "run_times": {"this_property": ["r²SCAN+rVV10 single point with independent-particle optics (10 atoms, 432 k-points, 158 bands, k·p interpolation between the k-points): 1.7 min on 4 vCPUs (AMD EPYC)."]}}